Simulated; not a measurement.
{"formula": "Cu2As2Se5", "space_group": "C2/m", "property": "optical response and colour of a metal", "method": {"name": "r²SCAN+rVV10", "program": "dft", "known_error": "In our tests on 21 metals, its reflectance near 633 nm missed the measured one by 4 percentage points in the median, but by 19 to 28 in copper, TiN and AuAl₂, and in an earlier test by 38 in VN."}, "notes": ["The spectrum is that of independent particles, without local fields or spin–orbit coupling. The free electrons' damping isn't calculated, but taken as 0.1 eV. The transitions between bands are smeared by 0.1 eV, and their lifetimes, which would smooth peaks and dips, are left out.", "A reflectance is a flat surface's at normal incidence, and the colour is that of its mirror reflection in daylight. They and ε are means over polarisations. The film is free-standing and has that mean ε, and the sunlight is AM1.5G. The sphere is far smaller than the wavelength, and a value for a range is a mean over photon energy. The dip is the lowest clear local minimum from 390 to 750 nm, and its place is only rough.", "r²SCAN+rVV10 puts the filled d bands of Cu too high, so any transitions from them begin too low, in a true metal by some tenths of an eV. Local fields would change ε most for light polarised perpendicular to its layers.", "The lowest plasmon is taken as the first energy at which ε₁ rises through zero with an ε₂ under 2, or under 5 if that zero is sharp. The strongest peak of energy loss can lie far higher. Over 8 eV ε₁ often grazes zero, so the plasmon can be many eV wide, and another zero could have counted. Its energy hasn't been tested against measurement."], "structure": {"cell": {"a": 18.546, "b": 3.514, "c": 6.452, "beta": 99.22}, "sites": [["Cu", "4i", 0.4055, 0, 0.0147], ["As", "4i", 0.0973, 0, 0.5198], ["Se", "2a", 0, 0, 0], ["Se", "4i", 0.1667, 0, 0.8663], ["Se", "4i", 0.3355, 0, 0.6316]], "relaxed_in": "r²SCAN+rVV10", "starting_structure": "a calculated one from the Alexandria database"}, "values": {"unscreened_plasma_energy_of_free_electrons_eV": 1.98, "least_unscreened_plasma_energy_over_polarisations_eV": 0.95, "polarisation_of_plasmon_and_onset": "in the direction in which the crystal conducts best", "lowest_plasmon_eV": 18.46, "interband_onset_eV": null, "reflectance_percent": {"450 nm": 29, "550 nm": 32, "633 nm": 36, "650 nm": 35}, "permittivity_at_633_nm": {"ε1": 5.6, "ε2": 8.6}, "dip_in_reflectance": {"wavelength_nm": 490, "reflectance_percent": 27}, "interband_ε2": {"0.5 eV": 11, "0.75 eV": 8.6, "1 eV": 8.8, "1.25 eV": 8.1, "1.5 eV": 9.1, "2 eV": 8.4, "3 eV": 7.4, "5 eV": 7.5}, "colour_CIELAB": {"L*": 64, "a*": 5, "b*": 5, "C*": 7}, "sunlight_absorbed_by_an_opaque_piece_percent": 64, "daylight_through_a_10_nm_film_percent": 51, "width_of_hyperbolic_range_eV": 0.4, "absorption_of_a_small_sphere_in_water_um2_per_um3": {"400 to 700 nm": 13, "700 to 1350 nm": 7.0}, "mean_interband_ε2_from_800_to_2500_nm": 8.8}, "ground_state": {"method": "r²SCAN+rVV10", "program": "dft", "energy_above_hull_meV_per_atom": 72, "magnetic_order": "none"}, "notes_on_the_results": {"notes": ["The free electrons' plasma energy is 1.98 eV (3.0 along b, 1.4 at 17° from a and 0.9 at 27° from c). The plasmon is given for light polarised in the direction in which the crystal conducts best. That polarisation's ε₁ first rises through zero at 1.18 eV, but with an ε₂ of 6.1 that is too damped to count as a plasmon. The lowest zero that is sharp, or has little loss, is the plasmon at 18.46 eV.", "Up to 8 eV, the mean ε₂ of the transitions between bands has a local peak of 9.0 at 4.0 eV. For light polarised in the direction in which the crystal conducts best, the ε₂ of the transitions between bands is already over 1 at 0.3 eV, the lowest energy that is looked at, so no onset is given. A clear window, in which it stays under 1 just above the plasmon, is looked for only where the plasmon lies under 5 eV.", "At 633 nm, by axis, ε is 0.31 + 15i at 13° from a, 4.8 + 5.7i along b and 12 + 5.5i at 22° from c. Depending on the polarisation, the reflectance runs from 26 to 48%, a contrast of 22 points.", "Between 0.5 and 5 eV, a small sphere of it in water absorbs with its most prominent peak at 2.23 eV, where its cross-section for each volume is 16 μm² per μm³ and ε is −0.41 + 6.7i for the polarisation that absorbs most. By 5 eV that cross-section has risen further, to 41. The sphere's plasmon needs ε₁ near −3.5 and a small ε₂.", "From 0.39 eV to 0.79 eV the crystal is hyperbolic: ε₁ is negative for one polarisation and positive for another, and in both larger in size than ε₂. The loss matters least at 0.51 eV, where ε is −35 + 25i along b and 8.9 + 6.0i at 25° from a. Its lower end is set by the positive ε₁, and just beyond it ε is 9.3 + 9.4i along c. Its upper end is set by the negative ε₁, and just beyond it ε is −11 + 11i along b."]}, "run_times": {"this_property": ["r²SCAN+rVV10 single point with independent-particle optics (9 atoms, 288 k-points, 144-point k-mesh for the optics, 134 bands, k·p interpolation between the k-points): 40 s on 16 vCPUs (AMD EPYC)."]}}